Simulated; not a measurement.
{"formula": "B2O3", "space_group": "P3_121", "property": "large polarons", "method": {"name": "r²SCAN, by Fröhlich's model and Feynman's solution of it, from the band masses, the Born charges and the vibrations at Γ", "program": "dft", "known_error": "In our tests on six simple semiconductors and halides, the electrons' coupling lay within 20% of the value that follows from measurements in five (listed by Devreese, arXiv:cond-mat/0004497) and was half of it in CuCl (whose measured phonon we took from memory), and holes, edges of d or f bands and compounds of Pb, Bi or Po weren't tested."}, "notes": ["Masses are in electron masses, at the polar phonons' energy from each band edge, and α is the Fröhlich coupling. The model leaves out short-range forces, which can trap a carrier whatever its α.", "Here k is in the reciprocal vectors of the cell that is given.", "The remaining notes are on the crystal's structure and ground state.", "The gap in r²SCAN is typically 20 to 30% too narrow, by our tests."], "values": {"electron_frohlich_coupling": 2.71, "electron_polaron_binding_meV": 339, "electron_polaron_mass_m_e": 4.5, "hole_frohlich_coupling": 6.23, "hole_polaron_binding_meV": null, "hole_polaron_mass_m_e": null, "mean_longitudinal_polar_phonon_meV": 120}, "structure": {"cell": {"a": 4.346, "c": 8.398}, "sites": [["B", "6c", 0.1682, 0.3977, 0.8914], ["O", "3a", 0.8398, 0, "1/3"], ["O", "6c", 0.1431, 0.5454, 0.462]], "relaxed_in": "r²SCAN", "starting_structure": "a measured one from the Crystallography Open Database"}, "ground_state": {"method": "r²SCAN", "program": "dft", "energy_above_hull_meV_per_atom": 0, "magnetic_order": "none"}, "notes_on_the_results": {"notes": ["ε∞ is 2.69 and ε₀ is 4.87, and 1/ε∞ − 1/ε₀, as a mean over directions, is 0.167. The longitudinal polar modes that screen most lie between 38 and 197 meV. One mean stands for them only roughly.", "Electrons, at A: the conductivity mass is 2.5, and α uses ⟨√m⟩² = 2.0, over 2 bands. Summed over the polar modes, α is 2.71, and with a mean phonon of 120 meV the length √(ħ/2mω) is 3.9 Å. The polaron is bound by 339 meV, and its mass is 4.5. The bands' mixing, which is left out, would make the polaron heavier. By direction and band, the masses run from about 1.1 to 6.2 or more, so one mass stands for them only roughly. So heavy a carrier, with so short a length, may really be a small polaron, which this model doesn't describe.", "Holes, at a point near k = (0.02, 0.38, 0.44): the conductivity mass is 14, and α uses ⟨√m⟩² = 11. Summed over the polar modes, α is 6.23, and with a mean phonon of 121 meV the length √(ħ/2mω) is 1.7 Å. The polaron is bound by 849 meV, and its mass is 160. With the band's anisotropy, the coupling adds to the polaron's mass, to first order, as α = 7.42 would in a round band. By direction and band, the masses run from about 4.7 to 42 or more, so one mass stands for them only roughly. The polaron's binding and mass count as no value, since so strongly coupled a carrier may well trap itself and hop, which a large polaron's model doesn't describe. Many carriers would lie further from the edge than the band was followed, so the conductivity mass and the polaron's mass are rough.", "Each band within 0.12 eV of an edge is calculated out to 0.4 Å⁻¹ from it, and interpolated smoothly between the calculated directions. The conductivity mass is from the carriers' mean squared speed in those bands, by Boltzmann's weights. Their kT is set to two fifths of the phonons' energy, so that a parabolic band's current would be carried at that energy.", "For the coupling and the range of masses, a band is taken as a parabola in each direction, which understates α and the polaron's mass where it flattens further out. Where it doesn't reach the phonons' energy, the parabola is fitted where it comes nearest to that, and is rough. In the coupling, a split-off band counts by its Boltzmann factor at 300 K, or is left out if it's over 0.04 eV away and flat in some direction. A polaron's mass is the conductivity mass times the factor that Feynman's whole solution gives for the ellipsoid that best fits its band."]}, "run_times": {"this_property": ["r²SCAN DFPT Γ-point phonons, permittivity and Born charges with their ground state (15 atoms, 81 k-points, 81-point k-mesh for the density and further k-points of its own for the field's response): 16 s on 16 vCPUs (AMD EPYC).", "r²SCAN single point with band energies, 2 runs (15 atoms, 81 k-points): 6 s (bands at 1 k-point) and 18 s (bands at 56 k-points) on 4 vCPUs (AMD EPYC).", "r²SCAN single point with band energies (15 atoms, 81 k-points, bands at 393 k-points): 12 s on 16 vCPUs (AMD EPYC).", "Together these used 9.1 vCPU-minutes."]}}